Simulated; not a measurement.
{"series": "On fluorinated MgO(111), with 13.1 F per nm², one Mg atom takes one Cl after another", "what_changes": "their number", "about": "These values are gathered from the members' own records, and the series may have further members that aren't given here. A pair of members is compared in the methods that have both. The methods disagree on it if two put it in opposite orders, each by more than any stated margin, and it's otherwise too close to tell if one is within that margin. Signs are counted likewise. A percentage is null where the mean size is within the margin. Agreement between methods doesn't show that they're right.", "quantities": [{"quantity": "the energy to take up the last ligand from its acid, in eV", "methods_and_checks": ["A model of a step in thermal atomic layer etching. Materials and reagents are varied systematically, so this pair needn't be a known or workable etch. Each value is the energy of its equation's right side less the left, so a large positive one is a very unfavourable step. What isn't in square brackets is a gas. Each gas is the one written molecule, though some would condense or form dimers, as those of Al and Ga do strongly. Plane-wave PAW DFT, with no zero-point terms. Learned potentials proposed the structures, r²SCAN+rVV10 converged them, and any other method is a single point on those. RPBE has no dispersion term, so can put a state that dispersion binds, as it does a large adsorbed molecule, far too high. This sort missed our check against the temperatures at which chlorosilanes and TiCl₄ begin to etch fluoride powders, which tests only an order. Over 17 cases, the energy of an atom's whole removal from one flat face in r²SCAN+rVV10 put 28 of 38 like pairs (74%) in the measured order, where the mark was 75% and chance gives 50%. Those cases rest on seven slabs, and no other ligand or sort of surface was tested. With two or more ligands on the atom, one search alone can miss a far lower form. "], "members": [{"member": "1", "note": "[surface] + HCl → [Mg with 1 Cl] + HF. Its own record lists a doubt.", "r²SCAN+rVV10": 0.72, "HSE06-D3(BJ)": 0.51, "rev-vdW-DF2": 0.75, "RPBE": 0.91, "ωB97M-V": 0.66}, {"member": "2", "note": "[Mg with 1 Cl] + HCl → [Mg with 2 Cl] + HF. Its own record lists a doubt.", "r²SCAN+rVV10": 0.87, "HSE06-D3(BJ)": 0.64, "rev-vdW-DF2": 0.89, "RPBE": 1.07, "ωB97M-V": 0.81}], "agreement": {"margin": 0.03, "all methods but RPBE": {"on_each_member's_sign": {"agree": 2, "disagree": 0}, "on_each_pair's_order": {"agree": 1, "disagree": 0}}, "all methods": {"on_each_member's_sign": {"agree": 2, "disagree": 0}, "on_each_pair's_order": {"agree": 1, "disagree": 0}}, "HSE06-D3(BJ) against r²SCAN+rVV10": {"on_each_member's_sign": {"agree": 2, "disagree": 0}, "on_each_pair's_order": {"agree": 1, "disagree": 0}, "mean_difference": -0.22, "mean_absolute_difference_as_percent_of_the_mean_size": 27.7, "mean_absolute_difference_in_changes_between_members_as_percent_of_their_mean_size": 13.3}, "rev-vdW-DF2 against r²SCAN+rVV10": {"on_each_member's_sign": {"agree": 2, "disagree": 0}, "on_each_pair's_order": {"agree": 1, "disagree": 0}, "mean_difference": 0.025, "mean_absolute_difference_as_percent_of_the_mean_size": 3.1, "mean_absolute_difference_in_changes_between_members_as_percent_of_their_mean_size": 6.7}, "ωB97M-V against r²SCAN+rVV10": {"on_each_member's_sign": {"agree": 2, "disagree": 0}, "on_each_pair's_order": {"agree": 1, "disagree": 0}, "mean_difference": -0.06, "mean_absolute_difference_as_percent_of_the_mean_size": 7.5, "mean_absolute_difference_in_changes_between_members_as_percent_of_their_mean_size": 0.0}, "RPBE against r²SCAN+rVV10": {"on_each_member's_sign": {"agree": 2, "disagree": 0}, "on_each_pair's_order": {"agree": 1, "disagree": 0}, "mean_difference": 0.195, "mean_absolute_difference_as_percent_of_the_mean_size": 24.5, "mean_absolute_difference_in_changes_between_members_as_percent_of_their_mean_size": 6.7}}}, {"quantity": "the energy for the atom to leave with its ligands, in eV", "methods_and_checks": ["A model of a step in thermal atomic layer etching. Materials and reagents are varied systematically, so this pair needn't be a known or workable etch. Each value is the energy of its equation's right side less the left, so a large positive one is a very unfavourable step. What isn't in square brackets is a gas. Each gas is the one written molecule, though some would condense or form dimers, as those of Al and Ga do strongly. Plane-wave PAW DFT, with no zero-point terms. Learned potentials proposed the structures, r²SCAN+rVV10 converged them, and any other method is a single point on those. RPBE has no dispersion term, so can put a state that dispersion binds, as it does a large adsorbed molecule, far too high. This sort missed our check against the temperatures at which chlorosilanes and TiCl₄ begin to etch fluoride powders, which tests only an order. Over 17 cases, the energy of an atom's whole removal from one flat face in r²SCAN+rVV10 put 28 of 38 like pairs (74%) in the measured order, where the mark was 75% and chance gives 50%. Those cases rest on seven slabs, and no other ligand or sort of surface was tested. With two or more ligands on the atom, one search alone can miss a far lower form. "], "members": [{"member": "1", "note": "[Mg with 1 Cl] → [vacancy] + MgFCl. Its own record lists a doubt.", "r²SCAN+rVV10": 6.22, "HSE06-D3(BJ)": 6.35, "rev-vdW-DF2": 5.4, "RPBE": 4.0, "ωB97M-V": 6.09}, {"member": "2", "note": "[Mg with 2 Cl] → [vacancy] + MgCl₂. Its own record lists a doubt.", "r²SCAN+rVV10": 5.15, "HSE06-D3(BJ)": 5.45, "rev-vdW-DF2": 4.37, "RPBE": 2.77, "ωB97M-V": 5.08}], "agreement": {"margin": 0.03, "all methods but RPBE": {"on_each_member's_sign": {"agree": 2, "disagree": 0}, "on_each_pair's_order": {"agree": 1, "disagree": 0}}, "all methods": {"on_each_member's_sign": {"agree": 2, "disagree": 0}, "on_each_pair's_order": {"agree": 1, "disagree": 0}}, "HSE06-D3(BJ) against r²SCAN+rVV10": {"on_each_member's_sign": {"agree": 2, "disagree": 0}, "on_each_pair's_order": {"agree": 1, "disagree": 0}, "mean_difference": 0.215, "mean_absolute_difference_as_percent_of_the_mean_size": 3.8, "mean_absolute_difference_in_changes_between_members_as_percent_of_their_mean_size": 15.9}, "rev-vdW-DF2 against r²SCAN+rVV10": {"on_each_member's_sign": {"agree": 2, "disagree": 0}, "on_each_pair's_order": {"agree": 1, "disagree": 0}, "mean_difference": -0.8, "mean_absolute_difference_as_percent_of_the_mean_size": 14.1, "mean_absolute_difference_in_changes_between_members_as_percent_of_their_mean_size": 3.7}, "ωB97M-V against r²SCAN+rVV10": {"on_each_member's_sign": {"agree": 2, "disagree": 0}, "on_each_pair's_order": {"agree": 1, "disagree": 0}, "mean_difference": -0.1, "mean_absolute_difference_as_percent_of_the_mean_size": 1.8, "mean_absolute_difference_in_changes_between_members_as_percent_of_their_mean_size": 5.6}, "RPBE against r²SCAN+rVV10": {"on_each_member's_sign": {"agree": 2, "disagree": 0}, "on_each_pair's_order": {"agree": 1, "disagree": 0}, "mean_difference": -2.3, "mean_absolute_difference_as_percent_of_the_mean_size": 40.5, "mean_absolute_difference_in_changes_between_members_as_percent_of_their_mean_size": 15.0}}}, {"quantity": "the energy of the whole removal from this site, in eV", "methods_and_checks": ["A model of a step in thermal atomic layer etching. Materials and reagents are varied systematically, so this pair needn't be a known or workable etch. Each value is the energy of its equation's right side less the left, so a large positive one is a very unfavourable step. What isn't in square brackets is a gas. Each gas is the one written molecule, though some would condense or form dimers, as those of Al and Ga do strongly. Plane-wave PAW DFT, with no zero-point terms. Learned potentials proposed the structures, r²SCAN+rVV10 converged them, and any other method is a single point on those. RPBE has no dispersion term, so can put a state that dispersion binds, as it does a large adsorbed molecule, far too high. This sort missed our check against the temperatures at which chlorosilanes and TiCl₄ begin to etch fluoride powders, which tests only an order. Over 17 cases, the energy of an atom's whole removal from one flat face in r²SCAN+rVV10 put 28 of 38 like pairs (74%) in the measured order, where the mark was 75% and chance gives 50%. Those cases rest on seven slabs, and no other ligand or sort of surface was tested. With two or more ligands on the atom, one search alone can miss a far lower form. "], "members": [{"member": "1", "note": "[surface] + HCl → [vacancy] + MgFCl + HF. Its own record lists a doubt.", "r²SCAN+rVV10": 6.94, "HSE06-D3(BJ)": 6.86, "rev-vdW-DF2": 6.15, "RPBE": 4.92, "ωB97M-V": 6.75}, {"member": "2", "note": "[surface] + 2 HCl → [vacancy] + MgCl₂ + 2 HF. Its own record lists a doubt.", "r²SCAN+rVV10": 6.74, "HSE06-D3(BJ)": 6.6, "rev-vdW-DF2": 6.02, "RPBE": 4.75, "ωB97M-V": 6.55}], "agreement": {"margin": 0.03, "all methods but RPBE": {"on_each_member's_sign": {"agree": 2, "disagree": 0}, "on_each_pair's_order": {"agree": 1, "disagree": 0}}, "all methods": {"on_each_member's_sign": {"agree": 2, "disagree": 0}, "on_each_pair's_order": {"agree": 1, "disagree": 0}}, "HSE06-D3(BJ) against r²SCAN+rVV10": {"on_each_member's_sign": {"agree": 2, "disagree": 0}, "on_each_pair's_order": {"agree": 1, "disagree": 0}, "mean_difference": -0.11, "mean_absolute_difference_as_percent_of_the_mean_size": 1.6, "mean_absolute_difference_in_changes_between_members_as_percent_of_their_mean_size": 30.0}, "rev-vdW-DF2 against r²SCAN+rVV10": {"on_each_member's_sign": {"agree": 2, "disagree": 0}, "on_each_pair's_order": {"agree": 1, "disagree": 0}, "mean_difference": -0.755, "mean_absolute_difference_as_percent_of_the_mean_size": 11.0, "mean_absolute_difference_in_changes_between_members_as_percent_of_their_mean_size": 35.0}, "ωB97M-V against r²SCAN+rVV10": {"on_each_member's_sign": {"agree": 2, "disagree": 0}, "on_each_pair's_order": {"agree": 1, "disagree": 0}, "mean_difference": -0.19, "mean_absolute_difference_as_percent_of_the_mean_size": 2.8, "mean_absolute_difference_in_changes_between_members_as_percent_of_their_mean_size": 0.0}, "RPBE against r²SCAN+rVV10": {"on_each_member's_sign": {"agree": 2, "disagree": 0}, "on_each_pair's_order": {"agree": 1, "disagree": 0}, "mean_difference": -2.01, "mean_absolute_difference_as_percent_of_the_mean_size": 29.3, "mean_absolute_difference_in_changes_between_members_as_percent_of_their_mean_size": 15.0}}}, {"quantity": "the energy to take up the last ligand from another reagent, in eV", "methods_and_checks": ["A model of a step in thermal atomic layer etching. Materials and reagents are varied systematically, so this pair needn't be a known or workable etch. Each value is the energy of its equation's right side less the left, so a large positive one is a very unfavourable step. What isn't in square brackets is a gas. Each gas is the one written molecule, though some would condense or form dimers, as those of Al and Ga do strongly. Plane-wave PAW DFT, with no zero-point terms. Learned potentials proposed the structures, r²SCAN+rVV10 converged them, and any other method is a single point on those. RPBE has no dispersion term, so can put a state that dispersion binds, as it does a large adsorbed molecule, far too high. This sort missed our check against the temperatures at which chlorosilanes and TiCl₄ begin to etch fluoride powders, which tests only an order. Over 17 cases, the energy of an atom's whole removal from one flat face in r²SCAN+rVV10 put 28 of 38 like pairs (74%) in the measured order, where the mark was 75% and chance gives 50%. Those cases rest on seven slabs, and no other ligand or sort of surface was tested. With two or more ligands on the atom, one search alone can miss a far lower form. "], "members": [{"member": "1", "note": "[surface] + SiCl₄ → [Mg with 1 Cl] + SiFCl₃. Its own record lists a doubt.", "r²SCAN+rVV10": 0.17, "HSE06-D3(BJ)": 0.07, "rev-vdW-DF2": 0.27, "RPBE": 0.45, "ωB97M-V": 0.14}, {"member": "2", "note": "[Mg with 1 Cl] + SiCl₄ → [Mg with 2 Cl] + SiFCl₃. Its own record lists a doubt.", "r²SCAN+rVV10": 0.33, "HSE06-D3(BJ)": 0.21, "rev-vdW-DF2": 0.41, "RPBE": 0.6, "ωB97M-V": 0.28}], "agreement": {"margin": 0.03, "all methods but RPBE": {"on_each_member's_sign": {"agree": 2, "disagree": 0}, "on_each_pair's_order": {"agree": 1, "disagree": 0}}, "all methods": {"on_each_member's_sign": {"agree": 2, "disagree": 0}, "on_each_pair's_order": {"agree": 1, "disagree": 0}}, "HSE06-D3(BJ) against r²SCAN+rVV10": {"on_each_member's_sign": {"agree": 2, "disagree": 0}, "on_each_pair's_order": {"agree": 1, "disagree": 0}, "mean_difference": -0.11, "mean_absolute_difference_as_percent_of_the_mean_size": 44.0, "mean_absolute_difference_in_changes_between_members_as_percent_of_their_mean_size": 12.5}, "rev-vdW-DF2 against r²SCAN+rVV10": {"on_each_member's_sign": {"agree": 2, "disagree": 0}, "on_each_pair's_order": {"agree": 1, "disagree": 0}, "mean_difference": 0.09, "mean_absolute_difference_as_percent_of_the_mean_size": 36.0, "mean_absolute_difference_in_changes_between_members_as_percent_of_their_mean_size": 12.5}, "ωB97M-V against r²SCAN+rVV10": {"on_each_member's_sign": {"agree": 2, "disagree": 0}, "on_each_pair's_order": {"agree": 1, "disagree": 0}, "mean_difference": -0.04, "mean_absolute_difference_as_percent_of_the_mean_size": 16.0, "mean_absolute_difference_in_changes_between_members_as_percent_of_their_mean_size": 12.5}, "RPBE against r²SCAN+rVV10": {"on_each_member's_sign": {"agree": 2, "disagree": 0}, "on_each_pair's_order": {"agree": 1, "disagree": 0}, "mean_difference": 0.275, "mean_absolute_difference_as_percent_of_the_mean_size": 110.0, "mean_absolute_difference_in_changes_between_members_as_percent_of_their_mean_size": 6.3}}}, {"quantity": "the energy of the whole removal from this site by that reagent, in eV", "methods_and_checks": ["A model of a step in thermal atomic layer etching. Materials and reagents are varied systematically, so this pair needn't be a known or workable etch. Each value is the energy of its equation's right side less the left, so a large positive one is a very unfavourable step. What isn't in square brackets is a gas. Each gas is the one written molecule, though some would condense or form dimers, as those of Al and Ga do strongly. Plane-wave PAW DFT, with no zero-point terms. Learned potentials proposed the structures, r²SCAN+rVV10 converged them, and any other method is a single point on those. RPBE has no dispersion term, so can put a state that dispersion binds, as it does a large adsorbed molecule, far too high. This sort missed our check against the temperatures at which chlorosilanes and TiCl₄ begin to etch fluoride powders, which tests only an order. Over 17 cases, the energy of an atom's whole removal from one flat face in r²SCAN+rVV10 put 28 of 38 like pairs (74%) in the measured order, where the mark was 75% and chance gives 50%. Those cases rest on seven slabs, and no other ligand or sort of surface was tested. With two or more ligands on the atom, one search alone can miss a far lower form. "], "members": [{"member": "1", "note": "[surface] + SiCl₄ → [vacancy] + MgFCl + SiFCl₃. Its own record lists a doubt.", "r²SCAN+rVV10": 6.4, "HSE06-D3(BJ)": 6.43, "rev-vdW-DF2": 5.67, "RPBE": 4.46, "ωB97M-V": 6.23}, {"member": "2", "note": "[surface] + 2 SiCl₄ → [vacancy] + MgCl₂ + 2 SiFCl₃. Its own record lists a doubt.", "r²SCAN+rVV10": 5.65, "HSE06-D3(BJ)": 5.74, "rev-vdW-DF2": 5.06, "RPBE": 3.83, "ωB97M-V": 5.5}], "agreement": {"margin": 0.03, "all methods but RPBE": {"on_each_member's_sign": {"agree": 2, "disagree": 0}, "on_each_pair's_order": {"agree": 1, "disagree": 0}}, "all methods": {"on_each_member's_sign": {"agree": 2, "disagree": 0}, "on_each_pair's_order": {"agree": 1, "disagree": 0}}, "HSE06-D3(BJ) against r²SCAN+rVV10": {"on_each_member's_sign": {"agree": 2, "disagree": 0}, "on_each_pair's_order": {"agree": 1, "disagree": 0}, "mean_difference": 0.06, "mean_absolute_difference_as_percent_of_the_mean_size": 1.0, "mean_absolute_difference_in_changes_between_members_as_percent_of_their_mean_size": 8.0}, "rev-vdW-DF2 against r²SCAN+rVV10": {"on_each_member's_sign": {"agree": 2, "disagree": 0}, "on_each_pair's_order": {"agree": 1, "disagree": 0}, "mean_difference": -0.66, "mean_absolute_difference_as_percent_of_the_mean_size": 11.0, "mean_absolute_difference_in_changes_between_members_as_percent_of_their_mean_size": 18.7}, "ωB97M-V against r²SCAN+rVV10": {"on_each_member's_sign": {"agree": 2, "disagree": 0}, "on_each_pair's_order": {"agree": 1, "disagree": 0}, "mean_difference": -0.16, "mean_absolute_difference_as_percent_of_the_mean_size": 2.7, "mean_absolute_difference_in_changes_between_members_as_percent_of_their_mean_size": 2.7}, "RPBE against r²SCAN+rVV10": {"on_each_member's_sign": {"agree": 2, "disagree": 0}, "on_each_pair's_order": {"agree": 1, "disagree": 0}, "mean_difference": -1.88, "mean_absolute_difference_as_percent_of_the_mean_size": 31.2, "mean_absolute_difference_in_changes_between_members_as_percent_of_their_mean_size": 16.0}}}]}